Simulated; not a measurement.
{"formula": "KFe2I8", "space_group": "C2/m", "property": "electric field gradients and quadrupole couplings", "method": {"name": "r²SCAN+U+rVV10 (U = 2.5 eV on Fe)", "program": "dft", "known_error": "In our tests on 74 crystals, none a known magnet or with a U, 83 quadrupole couplings lay typically 10% from the measured ones, but small ones can be far off, and in four salts with nearly degenerate d orbitals Fe's Mössbauer splittings were mostly 1.6 to 3 times too large."}, "notes": ["The gradients are for atoms at rest. Vzz is the tensor's principal value of largest size. A coupling is the size of eQVzz/h, for the isotope's tabulated quadrupole moment Q (Stone, IAEA, INDC(NDS)-0833, 2021). A site's number counts its element's sites in the structure's order.", "Spin–orbit coupling is left out, which can move the gradients at and beside I. In our tests it moved some heavy elements' by next to nothing, and Bi's in Bi₂Se₃ by over half.", "The gradients are those of the magnetic state, whose order, uneven filling of the orbitals or slight distortion can give a site a gradient or an asymmetry that the structure's symmetry forbids. Where it makes a site's atoms differ, the largest is given. An NQR line leaves out the hyperfine field of that order, which would split it.", "The remaining notes are on the crystal's structure and ground state.", "In our tests on five chlorides and bromides, the gap in r²SCAN with a U was up to 1.5 eV too narrow.", "With spin–orbit coupling a gap in r²SCAN+U+rVV10 is usually too narrow, so it needn't be nearer the real one than the gap without.", "r²SCAN+U+rVV10 can choose the wrong magnetic order, or give one to a crystal that really has none."], "caution": "The crystal's structure or ground state is in some doubt; see the notes after the results.", "values": {"sites": {"K": {"Vzz_1e21_V_per_m2": -0.98, "asymmetry": 0.21, "isotope": "39K", "quadrupole_coupling_size_MHz": 1.42, "highest_NQR_line_MHz": 0.717}, "Fe": {"Vzz_1e21_V_per_m2": 4.54, "asymmetry": 0.55}, "I1": {"Vzz_1e21_V_per_m2": 41.5, "asymmetry": 0.27, "Vzz_axis": "towards a neighbouring Fe", "isotope": "127I", "quadrupole_coupling_size_MHz": 691, "highest_NQR_line_MHz": 204}, "I2": {"Vzz_1e21_V_per_m2": 75.3, "asymmetry": 0.38, "Vzz_axis": "at 36° to its shortest bond (to Fe)", "isotope": "127I", "quadrupole_coupling_size_MHz": 1252, "highest_NQR_line_MHz": 366}, "I3": {"Vzz_1e21_V_per_m2": 29.8, "asymmetry": 0.02, "Vzz_axis": "towards a neighbouring Fe", "isotope": "127I", "quadrupole_coupling_size_MHz": 497, "highest_NQR_line_MHz": 149}}}, "structure": {"cell": {"a": 12.85, "b": 11.852, "c": 6.71, "beta": 100.15}, "sites": [["K", "2a", 0, 0, 0], ["Fe", "4i", 0.2312, 0, 0.6409], ["I", "4i", 0.2562, 0, 0.2742], ["I", "4i", 0.4342, 0, 0.7793], ["I", "8j", 0.1409, 0.179, 0.7291]], "relaxed_in": "r²SCAN+U+rVV10 (U = 2.5 eV on Fe)", "starting_structure": "a calculated one from the Alexandria database"}, "ground_state": {"method": "r²SCAN+U+rVV10", "program": "dft", "energy_above_hull_meV_per_atom": 142, "magnetic_order": "antiferromagnetic"}, "notes_on_the_results": {"notes": ["By Löwdin's projections, I1's p orbital along the axis of Vzz holds 1.62 electrons, and the two across it 1.89 each on average; I2's p orbital along the axis of Vzz holds 1.40 electrons, and the two across it 1.89 each on average; I3's p orbital along the axis of Vzz holds 1.68 electrons, and the two across it 1.88 each on average. These counts move charge from anions to cations, so they compare only between sites with like neighbours, and to about 0.03 electron. In our tests such counts followed large changes of a gradient, but not always those of about 10%.", "The remaining notes are on the crystal's structure and ground state.", "The ground state's band edges weren't searched for again with spin–orbit coupling, so its gap with that may be too wide."]}, "run_times": {"this_property": ["r²SCAN+U+rVV10 single point with electric field gradients (22 atoms, 48 k-points, spin-polarised): 3.3 min on 16 vCPUs (Intel Xeon).", "r²SCAN+U+rVV10 single point (22 atoms, 48 k-points, spin-polarised): 2.9 min on 16 vCPUs (Intel Xeon).", "Together these used 99 vCPU-minutes."]}}